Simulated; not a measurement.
{"formula": "CuMoO4", "space_group": "P-1", "property": "refractive index and optical absorption", "method": {"name": "r²SCAN by independent particles, moved to HSE06's gap, without excitons, local fields, phonons or spin–orbit coupling", "program": "dft", "known_error": "We have no test on magnets, and in our tests on 54 other crystals with direct gaps over 1.2 eV, it missed the refractive index measured below the gap by 3% on average."}, "notes": ["The onsets share the error of HSE06's gap. In our tests on nine magnetic oxides of copper, HSE06's gap was always wider than the measured one, by 1.4 eV on average.", "The remaining notes are on the crystal's structure and ground state.", "r²SCAN can choose the wrong magnetic order, or give one to a crystal that really has none."], "caution": "Some of these results are doubtful; see the notes after them.", "values": {"refractive_index_at_long_wavelengths": 2.41, "electronic_permittivity": 5.78, "refractive_index_at_589_nm": 2.53, "refractive_index_at_589_nm_by_polarisation": {"at 34° from c": 2.28, "at 24° from b": 2.58, "at 39° from a": 2.71}, "birefringence_at_long_wavelengths": 0.348, "birefringence_at_589_nm": 0.433, "abbe_number": 14, "onset_of_direct_absorption_at_1_per_μm_eV": 3.26, "onset_above_band_gap_eV": 0.03, "onset_of_direct_absorption_at_10_per_μm_eV": 3.45, "direct_absorption_at_589_nm_per_μm": 0, "efficiency_of_an_ideal_solar_cell_0.5_μm_thick_by_direct_absorption_percent": 2.4}, "structure": {"cell": {"a": 4.742, "b": 4.86, "c": 5.876, "alpha": 88.49, "beta": 80.65, "gamma": 87}, "sites": [["Cu", "2i", 0.0114, 0.2464, 0.3472], ["Mo", "2i", 0.4635, 0.2567, 0.825], ["O", "2i", 0.2349, 0.9022, 0.3796], ["O", "2i", 0.2472, 0.4317, 0.6467], ["O", "2i", 0.2802, 0.9541, 0.9085], ["O", "2i", 0.2885, 0.4257, 0.1227]], "relaxed_in": "r²SCAN", "starting_structure": "a calculated one from the Open Quantum Materials Database"}, "ground_state": {"method": "r²SCAN", "program": "dft", "energy_above_hull_meV_per_atom": 0, "magnetic_order": "antiferromagnetic"}, "notes_on_the_results": {"notes": ["Every transition is moved up by 2.02 eV, which makes the least direct gap 3.26 eV, as in HSE06. The band gap in HSE06 is 3.22 eV, and without phonons nothing is absorbed between the two.", "The transition across r²SCAN's least direct gap is weak: its Kane energy 2|p|²/m is 0.04 eV, as a mean over polarisations. The first transition at that point whose mean Kane energy is 1 eV or more lies 2.86 eV higher.", "Some polarisation reaches 1 per μm at 3.26 eV, and at 3.36 eV all of them do, a spread of 0.11 eV. The first polarisation lies at 24° from a and the last at 29° from c, 80° apart.", "Up to 10 eV, the mean ε₂, smoothed by 0.1 eV, has peaks of 3.8 at 3.7 eV and 8.5 at 5.6 eV.", "The shift exceeds the gap that it corrects, so the strength of the absorption near the edge is uncertain. Where that absorption is strong, the index is uncertain too, even at long wavelengths. In a magnet one shift for all transitions is crude, and those within an ion's own shell, which colour many such crystals, are missing.", "The remaining notes are on the crystal's structure and ground state.", "The crystal's relaxation began in space group P2/c with 12 atoms in the primitive cell, and didn't keep that symmetry.", "Against the structure on which the magnetic orders were first compared, the lowest one's relaxation strains the crystal by up to 9.5% and shifts atoms by up to 0.18 Å.", "Without a U, the gap in r²SCAN of a compound with moments on an open d shell can be several times too narrow."]}, "run_times": {"this_property": ["HSE06 single point with band energies (24 atoms, 30 k-points, bands at 10 k-points, spin-polarised): 62 s on 16 vCPUs (AMD EPYC).", "r²SCAN single point with independent-particle optics (24 atoms, 150 k-points, 75-point k-mesh for the optics, 197 bands, k·p interpolation between the k-points, spin-polarised): 93 s on 16 vCPUs (AMD EPYC).", "r²SCAN single point with independent-particle optics (24 atoms, 150 k-points, 1 k-point for the optics, 50 empty bands, spin-polarised): 39 s on 16 vCPUs (AMD EPYC).", "Together these used 52 vCPU-minutes."]}}